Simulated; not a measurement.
{"formula": "LaAg3S3", "space_group": "R-3", "property": "Seebeck coefficient against doping and temperature", "of": {"carriers": "electrons"}, "method": {"name": "Boltzmann equation at a constant relaxation time, on r²SCAN's bands with spin–orbit coupling", "program": "The DFT code and BoltzTraP2 26.3.1", "known_error": "In our only tests with gaps over 1 eV in r²SCAN, on three oxides and TiCoSb, whose gaps reach 2.2 eV, it fell short of all 14 measured coefficients, typically by a third."}, "notes": ["BoltzTraP2 interpolated the bands from 108 k-points that symmetry leaves distinct, and misses further points near the edges by about 3 meV.", "Each mass is that of one parabolic band with as many electrons and the same conductivity or Seebeck coefficient.", "The values without an axis are for grains of all orientations side by side.", "While one sign of carrier conducts, the coefficient depends on how the relaxation time changes with energy, and not on its length. The second set of values has scattering in proportion to the density of states, which in doped crystals missed measurements by more, nearly always falling short, and sometimes had the wrong sign.", "The highest power factor is sought among the dopings of 10¹⁷ to 10²¹ per cm³ that give the coefficient the carriers' own sign, and leave the Fermi level within 0.5 eV of the gap.", "Doping only moves the Fermi level in the static crystal's bands, which is crude at 10²¹ per cm³. Phonon drag and polarons are left out, and whether the crystal can be so doped or so heated isn't calculated.", "The remaining notes are on the crystal's structure and ground state.", "r²SCAN puts Cu's and Ag's filled d levels too high, so such a compound's gap is typically 0.6 to 1.1 eV too narrow, and can close."], "caution": "Some of these results are doubtful; see the notes after them.", "values": {"net_doping_per_cm3": [1e+18, 1e+19, 1e+20, 1e+21], "seebeck_coefficient_microvolt_per_K": {"300 K": [-334, -152, -44, null], "600 K": [-426, -235, -85, null], "900 K": [-483, -288, -121, null]}, "seebeck_coefficient_with_scattering_by_density_of_states_microvolt_per_K": {"300 K": [-281, -109, -18, null], "600 K": [-369, -180, -40, null], "900 K": [-421, -228, -64, null]}, "seebeck_coefficient_by_axis_microvolt_per_K": {"a": {"300 K": [-332, -151, -42, null], "600 K": [-424, -232, -82, null], "900 K": [-479, -284, -116, null]}, "c": {"300 K": [-335, -154, -46, null], "600 K": [-430, -238, -89, null], "900 K": [-489, -294, -128, null]}}, "conductivity_over_relaxation_time_1e18_per_ohm_m_s": {"300 K": [0.094, 0.91, 7.5, null], "600 K": [0.086, 0.85, 7.2, null], "900 K": [0.079, 0.78, 6.8, null]}, "conductivity_over_relaxation_time_by_axis_1e18_per_ohm_m_s": {"a": {"300 K": [0.086, 0.83, 6.6, null], "600 K": [0.079, 0.77, 6.3, null], "900 K": [0.071, 0.7, 5.9, null]}, "c": {"300 K": [0.11, 1.1, 9.2, null], "600 K": [0.1, 1.0, 8.9, null], "900 K": [0.095, 0.94, 8.5, null]}}, "undoped_seebeck_coefficient_microvolt_per_K": {"900 K": -712}, "undoped_seebeck_coefficient_with_scattering_by_density_of_states_microvolt_per_K": {"900 K": -891}, "undoped_seebeck_coefficient_by_axis_microvolt_per_K": {"a": {"900 K": -674}, "c": {"900 K": -772}}, "undoped_conductivity_over_relaxation_time_1e18_per_ohm_m_s": {"900 K": 0.00035}, "undoped_conductivity_over_relaxation_time_by_axis_1e18_per_ohm_m_s": {"a": {"900 K": 0.00032}, "c": {"900 K": 0.00042}}, "undoped_carriers_of_each_sign_per_cm3": {"900 K": 4000000000000000.0}, "fermi_level_above_the_conduction_band_bottom_eV": {"300 K": [-0.03, 0.05, 0.24, null], "600 K": [-0.13, 0.01, 0.22, null], "900 K": [-0.24, -0.05, 0.2, null]}, "conductivity_mass_in_electron_masses": {"300 K": [0.3, 0.31, 0.38, null], "600 K": [0.33, 0.33, 0.39, null], "900 K": [0.36, 0.36, 0.42, null]}, "seebeck_mass_in_electron_masses": {"300 K": [0.29, 0.29, 0.31, null], "600 K": [0.3, 0.3, 0.32, null], "900 K": [0.31, 0.31, 0.33, null]}, "highest_power_factor_over_relaxation_time_1e10_W_per_m_K2_s": {"300 K": 2.1, "600 K": 5.8, "900 K": 10}, "doping_at_that_power_factor_per_cm3": {"300 K": 1e+19, "600 K": 4e+19, "900 K": 7e+19}, "seebeck_coefficient_at_that_power_factor_microvolt_per_K": {"300 K": -132, "600 K": -137, "900 K": -142}, "gap_of_these_bands_eV": 1.65}, "structure": {"cell": {"a": 7.349, "c": 20.6}, "sites": [["Ag", "18f", 0.0022, 0.3215, 0.1234], ["La", "6c", 0, 0, 0.3337], ["S", "18f", 0.0016, 0.348, 0.9212]], "relaxed_in": "r²SCAN", "starting_structure": "a calculated one from the Alexandria database"}, "ground_state": {"method": "r²SCAN", "program": "dft", "energy_above_hull_meV_per_atom": 37, "magnetic_order": "none"}, "notes_on_the_results": {"notes": ["The bands have a gap of 1.65 eV, against a gap of 1.66 eV without spin–orbit coupling. r²SCAN puts empty f bands too low and filled ones too high, so these results would be unreliable if the narrow f bands of La lay near a band edge, which this calculation doesn't tell.", "Within 0.3 eV of their bottom, the conduction bands have minima at Γ (one valley).", "The undoped values hang on the gap, and the coefficient above all on the assumption that electrons and holes have the same relaxation time. At 900 K they hold only for a perfect crystal, since a real one's defects can outnumber so few carriers. At 900 K the coefficient can be tens of μV/K off, since the sums count no state over 18 kT from the Fermi level. At 300 and 600 K the gap is too wide for the sums to give them.", "A null Seebeck coefficient at one doping is where the Fermi level would lie over 0.5 eV beyond the gap, which wasn't calculated."]}, "run_times": {"this_property": ["r²SCAN+SOC single point with band energies, 3 runs (14 atoms, 3×3×3 k-mesh): from 14 s (bands at 23 k-points) to 31 s (bands at 76 k-points) on 16 vCPUs (AMD EPYC), summing to 60 s.", "BoltzTraP2, band interpolation and Boltzmann transport (14 atoms, 11 bands, 108 irreducible k-points): 3 s on 4 vCPUs (AMD EPYC).", "BoltzTraP2, band interpolation and search for valleys (14 atoms, 11 bands, 108 irreducible k-points): 2 s on 4 vCPUs (AMD EPYC).", "Together these used 16 vCPU-minutes."]}}